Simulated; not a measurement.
{"formula": "Sr2CaWO6", "space_group": "P2_1/c", "property": "each d shell's own U and V, and the gap and moments with them", "method": {"name": "linear response for U and V in r²SCAN, starting from the crystal as relaxed in r²SCAN", "program": "dft", "settings": {"element": "W"}, "run_in": "r²SCAN+U+V", "as_run": ["The DFT code calculated U and V by linear response in r²SCAN, without spin and with no atom moved, and repeated that until they were self-consistent."], "by_quantity": ["band gap: r²SCAN with its own U and V"], "in_general": "U, the repulsion within a d shell, and V, that with the ligands' p shells, come from their occupations' response to shifted levels, self-consistently in r²SCAN, on the ground state's structure and magnetic order. A U belongs to its functional and orbitals, here the 2+ ions'. Gaps missed measured ones by 0.4 eV on average in chlorides, bromides and chalcogenides, and 1 in oxides. MnF₂'s is over 3 eV too narrow. The DFT code calculates the states, their responses and each U and V. Our own scripts take means, gaps and orbitals' shares from its outputs, and the middle of any V that it gives only as a range.", "caveats": ["U and V are calculated, but the orbitals on which they act were chosen here partly for giving gaps nearer to some measured ones, perhaps including this crystal's."]}, "notes": ["The DFT code calculated U and V by linear response in r²SCAN, without spin and with no atom moved, and repeated that until they were self-consistent."], "values": {"mean_U_by_linear_response_in_r²SCAN_in_eV": 3.92, "mean_V_to_the_ligands_by_linear_response_in_r²SCAN_in_eV": 1.43, "band_gap_by_r²SCAN+U+V_in_eV": 4.39, "band_gap_by_r²SCAN+U_with_its_own_U_and_no_V_in_eV": 3.81, "largest_moment_of_an_atom_by_r²SCAN+U+V_in_μB": 0}, "structure": {"cell": {"a": 5.759, "b": 5.876, "c": 10.026, "beta": 125.22}, "sites": [["Sr", "4e", 0.2391, 0.0426, 0.7485], ["Ca", "2a", 0, 0, 0], ["W", "2d", 0.5, 0, 0.5], ["O", "4e", 0.1918, 0.1874, 0.4602], ["O", "4e", 0.2691, 0.7325, 0.4524], ["O", "4e", 0.3557, 0.0271, 0.2733]], "relaxed_in": "r²SCAN", "starting_structure": "a measured one from the Crystallography Open Database"}, "notes_on_the_results": {"notes": ["U: W 3.92 eV. V: W–O 1.43 eV at 1.93 Å.", "Raising the d levels of one W atom drives electrons out of its shell at 0.383 per eV with the potential held, and at 0.166 once the other electrons have responded. U is roughly the difference of those two rates' reciprocals.", "Occupations of the natural d orbitals, out of 1: W, 3.45 electrons, 0.40 × 2, 0.31 × 3 of each spin.", "Band gap: U and V give 4.39 eV, the same U alone gives 3.81 eV, and plain r²SCAN gives 3.59 eV.", "Within 0.3 eV of the k-mesh's band edges, the valence band is 97% O p, and the conduction band 61% W d, 17% O p and 22% other orbitals. Here d is counted on the 2+ ions' orbitals, and the other orbitals are all the rest, such as s bands and the other cations' empty shells."]}, "run_times": {"this_calculation": ["r²SCAN+U+V self-consistent Hubbard parameters by DFPT with ground states and bands (20 atoms, 2×2×2 k-mesh, 8-point q-mesh): 11 min on 16 vCPUs (AMD EPYC)."]}}